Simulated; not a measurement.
{"formula": "SrZrO3", "space_group": "Pnma", "property": "point defect", "of": {"defect": "Cr on Zr's site"}, "method": {"name": "HSE06 supercell at one k-point, with the atoms relaxed from where r²SCAN left them after a search in PBEsol, and corrected for its size, with r²SCAN's changes of energy in a larger supercell of 200 atoms", "program": "VASP 6.6.1, with our DFT code for the band gap and the permittivities, and pydefect 0.10.1 for the correction", "known_error": "Twelve levels of V to Ni in five semiconductors, none an oxide or halide, lay 0.2 eV too near the valence band on average and up to 0.75; those tests had no larger supercell and no relaxation in the hybrid."}, "notes": ["Charges from +2 to −2 were calculated, in a supercell of 80 atoms whose images lie 11.6 Å apart. There, at one mean-value k-point, away from Γ, VASP relaxed 31 defect structures with PBEsol, and then, with r²SCAN, the best at each charge that the defect held. A relaxation stops, often at its first step in the second functional, once it is predicted to gain under 4 meV more in the first or 8 meV in the second, and that gain is counted. One that runs out of steps may have up to 50 meV left. The size correction (after Kumagai and Oba) uses a static permittivity of 33 to 38 by axis.", "Where Cr has a partly filled d or f shell, its levels are less sure, since its starting structures and spins come from semilocal functionals, and a hybrid too can misplace such a shell.", "Only the nearest neighbours are listed, so longer bonds may be left out.", "The remaining notes are on the crystal's structure and ground state.", "The gap in r²SCAN is typically 20 to 30% too narrow, by our tests."], "caution": "Some of these results are doubtful; see the notes after them.", "structure": {"cell": {"a": 5.839, "b": 8.209, "c": 5.794}, "sites": [["Sr", "4c", 0.0303, 0.25, 0.4933], ["Zr", "4a", 0, 0, 0], ["O", "4c", 0.4814, 0.25, 0.5744], ["O", "8d", 0.2147, 0.5393, 0.7145]], "relaxed_in": "r²SCAN", "starting_structure": "a measured one from the Crystallography Open Database"}, "values": {"host_band_gap_eV": 5.31, "stable_charges": [2, 1, 0, -1], "transition_levels": [{"charges": "+2/+1", "above_valence_band_eV": 0.56, "below_conduction_band_eV": 4.75}, {"charges": "+1/0", "above_valence_band_eV": 1.12, "below_conduction_band_eV": 4.19}, {"charges": "0/-1", "above_valence_band_eV": 1.76, "below_conduction_band_eV": 3.56}], "capture_of_a_carrier": {"charge_before": 0, "captures": "electron", "zero_phonon_line_eV": 3.56, "relaxation_energy_eV": 1.13, "mean_phonon_energy_meV": 80, "huang_rhys_factor": 14.2, "classical_barrier_to_nonradiative_capture_eV": 1.29, "emission_peak_if_radiative_eV": 2.42, "emission_width_at_300_K_eV": 0.74}}, "ground_state": {"method": "r²SCAN", "program": "our DFT code", "energy_above_hull_meV_per_atom": 0, "magnetic_order": "none"}, "notes_on_the_results": {"notes": ["VASP then relaxed the perfect cell and four of the defect's structures in HSE06, on the same lattice. The perfect cell's atoms moved by up to 0.01 Å, which gained 0.02 eV, and the defect's structures were given the same moves beforehand. The valence-band top is the perfect cell's highest level, moved by r²SCAN's step from its k-point to the true top, and the gap of 5.3 eV is HSE06's by our DFT code.", "With r²SCAN, VASP also relaxed the states that are stable or nearly so in a larger supercell, of 200 atoms whose images lie 15.4 Å apart, and corrected them likewise. That changed their energies by −0.01 eV at +2, −0.03 eV at +1, −0.05 eV at 0 and −0.03 eV at −1. HSE06 wasn't run in that cell, and its energies at those charges are given the same changes.", "As the Fermi level rises through the gap, the defect's charge goes from +2 to +1, then 0, then −1. (+2/+1) lies 0.56 eV above the valence-band top and 4.75 eV below the conduction-band bottom. (+1/0) lies 1.12 eV above the valence-band top and 4.19 eV below the conduction-band bottom. (0/−1) lies 1.76 eV above the valence-band top and 3.56 eV below the conduction-band bottom.", "Counting from the valence-band top, the study from r²SCAN's energies, in the same gap, has (+2/+1) at 1.33 eV; (+1/0) at 1.67 eV; (0/−1) at 2.21 eV.", "At a charge of +2, it has 6 O at 1.82 to 1.89 Å, where Zr had 6 O at 2.10 Å. At a charge of +1, with one unpaired electron and 79% of the atoms' spin on one Cr, it has 6 O at 1.76 to 1.99 Å, where Zr had 6 O at 2.10 Å. At a charge of 0, with two unpaired electrons and 94% of the atoms' spin on one Cr, it has 6 O at 1.93 to 2.02 Å, where Zr had 6 O at 2.10 Å. At a charge of −1, with three unpaired electrons and 98% of the atoms' spin on one Cr, it has 6 O at 2.04 Å, where Zr had 6 O at 2.10 Å.", "The defect's own relaxation in HSE06 gained 0.04 eV at +2, 0.04 eV at +1, 0.01 eV at 0 and 0.01 eV at −1.", "At a charge of 0 the defect can capture an electron from the conduction-band bottom, which frees 3.56 eV. The atoms then move, by 1.4 amu^½ Å in mass-weighted distance, and give 1.13 eV to phonons, so the emission peaks at 2.42 eV. Of that relaxation, 0.41 eV is the correction for the cell's size, mostly for the ions' polarisation beyond it. The motion and its forces are only those within the cell. By the forces that set off that motion, the phonons' mean energy is 80 meV, and so the Huang–Rhys factor is 14. That makes the band 0.71 eV wide at half its height in the cold, and 0.74 eV at 300 K. The two states' parabolas cross 1.3 eV up, which is the classical barrier to capture without light. Any error in HSE06's gap passes into these energies. Stiff modes rule the phonons' mean energy, so the Huang–Rhys factor is a lower bound. This isn't the light of a transition within Cr's own d or f shells, which wasn't calculated. In our one test, HSE06 put the emission of C in GaN 0.6 eV too low.", "HSE06 often makes so wide a gap too narrow, by a few tenths of an eV or, in the widest, by over 2 eV, so levels may lie further from one edge or both than is given, and one just inside the true gap may be missed."]}, "run_times": {"this_property": ["Our DFT code, r²SCAN single point (20 atoms, 36 k-points): 6 s on 4 vCPUs (Intel Xeon 6975P-C).", "Our DFT code, HSE06 single point with band energies (20 atoms, 24 k-points, bands at 7 k-points): 3.4 min on 16 vCPUs (Intel Xeon).", "Our DFT code, r²SCAN single point with band energies (20 atoms, 64 k-points, bands at 4 k-points): 8 s on 4 vCPUs (AMD EPYC 9R45).", "Our DFT code, r²SCAN DFPT Γ-point phonons, permittivity and Born charges with their ground state (20 atoms, 36 k-points, further k-points of its own for the field's response): 36 s on 16 vCPUs (Intel Xeon).", "pydefect, finite-size charge corrections, 33 runs: 1 to 4 s each on 4 vCPUs, summing to 79 s.", "Its runs, timed or not, include those on the perfect crystal, and the semilocal search for the defect's structures."]}}